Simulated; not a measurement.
{"formula": "ZnAl2Se4", "space_group": "I-4", "property": "point defect", "of": {"defect": "Se vacancy"}, "method": {"name": "HSE06 supercell at one k-point, with the atoms held where r²SCAN left them after a search in PBEsol, and corrected for its size", "program": "VASP 6.6.1, with our DFT code for the band gap and the permittivities, and pydefect 0.10.1 for the correction", "known_error": "Seven anion vacancies' levels were 0.5 eV from measured ones on average."}, "notes": ["Charges from +2 to 0 were calculated, in a supercell of 56 atoms whose images lie 11.1 Å apart. There, at one mean-value k-point, away from Γ, VASP relaxed seven defect structures with PBEsol, and then, with r²SCAN, the best at each charge that the defect held. A relaxation stops, often at its first step in the second functional, once it is predicted to gain under 4 meV more in the first or 8 meV in the second, and that gain is counted. One that runs out of steps may have up to 50 meV left. The size correction (after Kumagai and Oba) uses a static permittivity of 8.3 to 8.4 by axis.", "The remaining notes are on the crystal's structure and ground state.", "The gap in r²SCAN is typically 20 to 30% too narrow, by our tests."], "caution": "Some of these results are doubtful; see the notes after them.", "values": {"host_band_gap_eV": 3.3, "stable_charges": null, "transition_levels": [{"charges": "+2/0", "above_valence_band_eV": 1.31, "below_conduction_band_eV": 1.99}]}, "structure": {"cell": {"a": 5.571, "c": 10.909}, "sites": [["Zn", "2a", 0, 0, 0], ["Al", "2b", 0, 0, 0.5], ["Al", "2c", 0, 0.5, 0.25], ["Se", "8g", 0.2385, 0.2511, 0.6313]], "relaxed_in": "r²SCAN", "starting_structure": "a measured one from the Crystallography Open Database"}, "ground_state": {"method": "r²SCAN", "program": "our DFT code", "energy_above_hull_meV_per_atom": 0, "magnetic_order": "none"}, "notes_on_the_results": {"notes": ["VASP then ran HSE06 on three of the defect's structures and on the perfect cell, with the atoms held. Those are the states that were stable in r²SCAN or might become so, and the hybrid hasn't tested any other charge. The valence-band top is the perfect cell's highest level, moved by r²SCAN's step from its k-point to the true top, and the gap of 3.3 eV is HSE06's by our DFT code.", "The study in r²SCAN has these doubts. A separate search, for the crystal's doping limits, found this defect lower, with a formation energy at the valence-band top of 4.68 eV at a charge of −1 and 7.64 eV at −2. So which charges are stable isn't settled, nor is any level or energy that this undercuts. The hybrid ran only on its structures, so a level beside a charge of −1 and −2 isn't settled here either.", "As the Fermi level rises through the gap, the defect's charge seems to go from +2 to 0. (+2/0) lies 1.31 eV above the valence-band top and 1.99 eV below the conduction-band bottom. It takes more than one electron at once (negative U), and there the charge +1 lies 0.39 eV higher. No negative state was found to be stable in the gap.", "Counting from the valence-band top, the study from r²SCAN's energies, in the same gap, has (+2/0) at 1.27 eV.", "At a charge of +2, its 2 nearest Al (at first 2.40 Å away) move about 0.7 Å outwards, and its nearest Zn (at first 2.47 Å away) moves about 0.65 Å outwards. At a charge of 0, its 2 nearest Al (at first 2.40 Å away) move about 0.4 Å inwards, and its nearest Zn (at first 2.47 Å away) moves about 0.6 Å outwards.", "No run was made at a negative charge, since the search stops where PBEsol shows no level of the defect's own for more electrons, so such a state isn't ruled out.", "HSE06 often makes so wide a gap too narrow, by a few tenths of an eV or, in the widest, by over 2 eV, so levels may lie further from one edge or both than is given, and one just inside the true gap may be missed.", "The remaining notes are on the crystal's structure and ground state.", "Only estimates put some other structures of this formula higher, so one may still be lower. They rest partly on a stored DFT result in our DFT code's r²SCAN+rVV10, shifted by a fit to the scale of our DFT code's r²SCAN, and partly on a structure that a learned potential relaxed, and DFT didn't."]}, "run_times": {"this_property": ["Our DFT code, r²SCAN single point (7 atoms, 4×4×4 k-mesh): 7 s on 4 vCPUs (Intel Xeon 6975P-C).", "Our DFT code, HSE06 single point with band energies (7 atoms, 4×4×4 k-mesh, bands at 2 k-points): 39 s on 16 vCPUs (Intel Xeon).", "Our DFT code, r²SCAN single point with band energies (7 atoms, 128 k-points, bands at 4 k-points): 8 s on 4 vCPUs (Intel Xeon 6975P-C).", "Our DFT code, r²SCAN DFPT Γ-point phonons, permittivity and Born charges with their ground state (7 atoms, 5×5×5 k-mesh, further k-points of its own for the field's response): 28 s on 16 vCPUs (AMD EPYC).", "pydefect, finite-size charge corrections, 8 runs: 1 to 3 s each on 4 vCPUs (AMD EPYC), summing to 14 s.", "Its runs, timed or not, include those on the perfect crystal, and the semilocal search for the defect's structures."]}}